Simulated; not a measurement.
{"formula": "LaBiSe3", "space_group": "P2_1/m", "property": "refractive index and optical absorption", "method": {"name": "r²SCAN+rVV10 by independent particles, moved to HSE06's gap, without excitons, local fields, phonons or spin–orbit coupling", "program": "dft", "known_error": "In our test on PbTe, whose gap spin–orbit coupling nearly closes, this method falsely made it a solar cell of 28% efficiency."}, "notes": ["If p, d or f levels of Bi form a band edge, spin–orbit coupling mixes them, which can brighten a weak or forbidden transition, though not one that parity forbids, and can shrink the spread between polarisations. r²SCAN+rVV10 misplaces the f levels of La, so the transitions from or to them are unreliable.", "The onsets share the error of HSE06's gap. In our tests on 56 compounds of Tl, Pb or Bi, HSE06 without spin–orbit coupling missed the measured gap by 0.5 eV on average, and was usually too wide.", "Coordinates of k are in the reciprocal axes of the conventional cell.", "The remaining notes are on the crystal's structure and ground state.", "Without spin–orbit coupling, the gap in r²SCAN+rVV10 of a compound of Pb, Bi or Po can be far wider than the real one, as it is in PbTe and Bi₂Te₃.", "With spin–orbit coupling a gap in r²SCAN+rVV10 is usually too narrow, so it needn't be nearer the real one than the gap without."], "caution": "Some of these results are doubtful; see the notes after them.", "values": {"refractive_index_at_long_wavelengths": 3.33, "electronic_permittivity": 11.1, "refractive_index_at_589_nm": 4.19, "refractive_index_at_589_nm_by_polarisation": {"at 37° from a": 3.94, "at 41° from c": 4.03, "along b": 4.57}, "birefringence_at_long_wavelengths": 0.133, "birefringence_at_589_nm": 0.629, "abbe_number": null, "onset_of_direct_absorption_at_1_per_μm_eV": 1.6, "onset_above_band_gap_eV": 0.13, "onset_of_direct_absorption_at_10_per_μm_eV": 2.18, "direct_absorption_at_589_nm_per_μm": 6.7, "efficiency_of_an_ideal_solar_cell_0.5_μm_thick_by_direct_absorption_percent": 28.3}, "structure": {"cell": {"a": 8.231, "b": 4.204, "c": 8.463, "beta": 93.28}, "sites": [["La", "2e", 0.1234, 0.25, 0.2831], ["Bi", "2e", 0.6529, 0.25, 0.1642], ["Se", "2e", 0.1173, 0.25, 0.899], ["Se", "2e", 0.611, 0.25, 0.821], ["Se", "2e", 0.8148, 0.25, 0.4718]], "relaxed_in": "r²SCAN+rVV10", "starting_structure": "a calculated one from the Alexandria database"}, "ground_state": {"method": "r²SCAN+rVV10", "program": "dft", "energy_above_hull_meV_per_atom": 43, "magnetic_order": "none"}, "notes_on_the_results": {"notes": ["Spin–orbit coupling takes much of HSE06's gap, so this spectrum, which lacks it, may be far from the real one.", "Every transition is moved up by 0.24 eV, which makes the least direct gap 1.47 eV, as in HSE06. That is also its band gap.", "The transition across r²SCAN+rVV10's least direct gap, at the zone-boundary point k = (0.5, 0, 0), is weak: its Kane energy 2|p|²/m is 0.89 eV, as a mean over polarisations. The first transition at that point whose mean Kane energy is 1 eV or more lies 0.65 eV higher.", "Some polarisation reaches 1 per μm at 1.49 eV, and at 1.80 eV all of them do, a spread of 0.31 eV. The first polarisation lies at 39° from c and the last at 35° from a, 83° apart.", "Up to 8 eV, the mean ε₂, smoothed by 0.1 eV, has a peak of 21 at 3.6 eV.", "Light of 589 nm lies above the direct gap, so the index there is the real part of a complex one, which we haven't tested and which can change fast with the wavelength. The mean index rises by 0.3073 from 656 to 486 nm, for an Abbe number of 10.4, which doesn't count, since the crystal absorbs at or near those wavelengths.", "Sunlight (AM1.5G) offers 30.0 mA/cm² above the band gap of 1.47 eV, of which a film 500 nm thick on a mirror, with no reflection at its front, absorbs 26.3. With only the radiative loss of a perfect absorber with that gap, a film's efficiency would be 28.3%.", "Spin–orbit coupling, which is left out, narrows the least direct gap by 0.68 eV, and may move the onsets by as much. The absorption at 589 nm could then be much stronger. A solar cell's efficiency could be far from this one.", "The remaining notes are on the crystal's structure and ground state.", "Another structure of this formula, one from Alexandria in space group Pnma, lies 22 meV per atom below the crystal."]}, "run_times": {"this_property": ["HSE06 single point with band energies (10 atoms, 72 k-points, bands at 2 k-points): 34 s on 16 vCPUs (AMD EPYC).", "r²SCAN+rVV10 single point with independent-particle optics (10 atoms, 72 k-points, 150 bands, k·p interpolation between the k-points): 1.7 min on 4 vCPUs (AMD EPYC).", "r²SCAN+rVV10 single point with independent-particle optics (10 atoms, 72 k-points, 1 k-point for the optics, 41 empty bands): 42 s on 4 vCPUs (AMD EPYC).", "Together these used 19 vCPU-minutes."]}}